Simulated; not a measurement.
{"formula": "Dy2CoSi2", "space_group": "C2/m", "property": "altermagnetism and spin splitting", "method": {"name": "r²SCAN", "program": "our DFT code", "known_error": "Its classing of a given order agreed with a second analysis for all 137 antiferromagnets in our tests, so it is as sure as the calculated order and structure."}, "notes": ["The class leaves out the moments of the 4f electrons that are held in the core, and so holds only while those have no order of their own.", "The remaining notes are on the crystal's structure and ground state.", "Dy is calculated as trivalent, with its 4f electrons held in the core, so their moment and levels are left out. Its PAW file is pslibrary's, regenerated with an added f projector that was set by agreement with VASP.", "r²SCAN puts the magnetic metals Cr, Fe and Co too low in energy beside many of their compounds, so one that has been made can seem unstable, most of all where that element is among its competing phases.", "r²SCAN can give a metal moments that are too large, or that the real one lacks, and can choose the wrong order."], "caution": "The crystal's structure or ground state is in some doubt; see the notes after the results.", "structure": {"cell": {"a": 10.376, "b": 4.144, "c": 9.977, "beta": 119.26}, "sites": [["Dy", "4i", 0.0018, 0, 0.3285], ["Dy", "4i", 0.188, 0, 0.1023], ["Co", "4i", 0.2724, 0, 0.6262], ["Si", "4i", 0.3464, 0, 0.4347], ["Si", "4i", 0.4989, 0, 0.1262]], "relaxed_in": "r²SCAN", "starting_structure": "a measured one from the Crystallography Open Database"}, "values": {"is_altermagnet_without_4f_moments": false, "largest_spin_moment_within_a_sphere_without_4f_moments_μB": 1.07}, "ground_state": {"method": "r²SCAN", "program": "our DFT code", "energy_above_hull_meV_per_atom": 24, "magnetic_order_without_4f_moments": "antiferromagnetic"}, "notes_on_the_results": {"notes": ["In the calculated order, spins are parallel out to 4.14 Å, and opposed in half of the Co–Co pairs at 4.94 Å and in half at 5.59 Å. The real crystal's pattern can be another.", "It isn't an altermagnet, since a translation takes one spin's atoms to the other's, which makes the two spins' bands the same at every k-point. None of the orders that were searched is one.", "The remaining notes are on the crystal's structure and ground state.", "In its magnetic order, a distortion shifts atoms by up to 0.01 Å, which is averaged out in the structure that is given."]}}